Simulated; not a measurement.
{"formula": "MgPt5As", "space_group": "P4/mmm", "property": "vacancy", "of": {"defect": "Mg vacancy", "charge": 0}, "method": {"name": "r²SCAN supercell, relaxed in a fixed cell", "program": "dft", "known_error": "In 25 pure metals the vacancy's energy was 0.3 eV from the measured one on average and up to 1.1 eV off; no alloy or metallic compound was checked, and of magnetic compounds only two oxides, whose O vacancies were 0.3 and 0.9 eV too high."}, "notes": ["It is in a supercell of 56 atoms that repeats every 10.6 Å.", "In the compound the chemical potential of Mg is at most its element's, and wherever it is lower, the vacancy costs less by as much.", "The values leave out spin–orbit coupling."], "values": {"formation_energy_with_its_atom_put_in_its_element_eV": 3.95, "the_same_with_no_atom_moved_eV": 4.05, "element_as": "hcp Mg (space group P6_3/mmc)", "change_of_net_moment_muB": 0.0}, "structure": {"cell": {"a": 3.948, "c": 7.126}, "sites": [["Mg", "1a", 0, 0, 0], ["Pt", "1c", 0.5, 0.5, 0], ["Pt", "4i", 0, 0.5, 0.2793], ["As", "1d", 0.5, 0.5, 0.5]], "relaxed_in": "r²SCAN", "starting_structure": "a calculated one from the Materials Project"}, "ground_state": {"method": "r²SCAN", "program": "dft", "energy_above_hull_meV_per_atom": 0, "magnetic_order": "none"}, "notes_on_the_results": {"notes": ["Relaxing moves the nearest atoms: 12 Pt by 0.05 Å inwards on average.", "A learned potential (PET-OMat) gave DFT its first guess, and found no other low minimum by pushing the atoms around this vacancy."]}, "run_times": {"this_property": ["The learned potential PET-OMat, relaxations of a supercell with a vacancy (55 atoms, 1 defect position): 30 s on 16 vCPUs (Intel Xeon).", "r²SCAN relaxation in a fixed cell, 2 runs (16 k-points): 20 s (56 atoms, 4 steps) and 22 s (55 atoms, 3 steps) on 16 vCPUs (AMD EPYC).", "r²SCAN single point, 3 runs (55 atoms): from 23 s (16 k-points, spin-polarised) to 52 s (192 k-points) on 16 vCPUs (AMD EPYC), summing to 1.9 min.", "r²SCAN single point, 3 runs: from 6 s (7 atoms, 128 k-points) to 33 s (55 atoms, 16 k-points) on 4 vCPUs (AMD EPYC), summing to 56 s.", "Together these used 53 vCPU-minutes.", "Its runs, timed or not, include those on the perfect crystal, but not any shared ones behind its element's energy."]}}